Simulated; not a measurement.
{"formula": "ZnGeO3", "space_group": "R-3", "property": "relaxed structure and formation energy", "method": {"name": "r²SCAN", "program": "dft", "known_error": "On oxides and halides in our tests, it missed measured formation enthalpies by 0.07 eV per atom and volumes by 1% on average. Its competing phases and elements may have used one too. Put on one zero, their energies agreed within 0.13 meV per atom in nine of ten, but about one magnetic run in fifty ended in another state."}, "notes": ["A learned potential took the relaxation's first steps, and DFT finished it. No distortion of lower symmetry was looked for, except any that an order of spins or orbitals brings, so the crystal may be unstable against one.", "The hull is built from a list of measured and predicted phases of these elements, in the same method. Most of those were relaxed by a learned potential and then loosely by DFT, which in a few left the potential's cell as it was.", "The formation energy is relative to hcp Zn, diamond Ge and O₂ molecules.", "The gap in r²SCAN is typically 20 to 30% too narrow, by our tests."], "structure": {"cell": {"a": 4.966, "c": 13.852}, "sites": [["Zn", "6c", 0, 0, 0.1326], ["Ge", "6c", 0, 0, 0.3437], ["O", "18f", 0.015, 0.3765, 0.9237]], "relaxed_in": "r²SCAN", "before_relaxation": {"source": "a calculated one from the Materials Project", "space_group": "R-3", "cell": {"a": 5.045, "c": 14.083}, "sites": [["Zn", "6c", 0, 0, 0.1316], ["Ge", "6c", 0, 0, 0.3437], ["O", "18f", 0.0153, 0.3774, 0.9238]]}}, "values": {"formation_energy_eV_per_atom": -1.757, "energy_above_hull_meV_per_atom": 16, "cohesive_energy_eV_per_atom": 4.53, "band_gap_eV": 3.19, "gap_is_direct": false, "least_direct_gap_eV": 3.36, "density_g_per_cm3": 6.26, "volume_Å3_per_atom": 9.86, "magnetic_order": "none", "dimensions_of_bonding": 3, "is_polar": false, "nearest_neighbours_Å": {"Ge–O": 1.87, "Zn–O": 1.99}, "neighbours": {"Zn": "6 O (3 at 1.99 and 3 at 2.30 Å) [ZnO₆ octahedron, uneven bonds, angles 70 to 106°]", "Ge": "6 O (3 at 1.87 and 3 at 1.93 Å) [GeO₆ octahedron, angles 82 to 98°]", "O": "2 Ge at 1.87 and 1.93 Å and 2 Zn at 1.99 and 2.30 Å"}, "shortest_distances_of_other_pairs_Å": {"Ge–Ge": 2.88, "Zn–Ge": 2.92, "Zn–Zn": 3.02}, "lowest_mixture_of_other_formulas": [{"formula": "Zn2GeO4", "space_group": "P4_122", "share_of_atoms": 0.7, "formation_energy_eV_per_atom": -1.753, "structure_is_from": "Alexandria"}, {"formula": "GeO2", "space_group": "P4_2/mnm", "share_of_atoms": 0.3, "formation_energy_eV_per_atom": -1.818, "structure_is_from": "the Materials Project"}], "energy_above_that_mixture_meV_per_atom": 16}, "notes_on_the_results": {"notes": ["Through its 6 O, Zn shares a face with 1 Ge, edges with 3 Zn, and corners with 9 Ge. Through its 6 O, Ge shares a face with 1 Zn, edges with 3 Ge, and corners with 9 Zn.", "The Zn₂GeO₄ in the mixture lies 8 meV per atom below a measured form, which is in space group R-3 (COD 9014631).", "Learned potentials relaxed some other structures of this formula and put them higher, and DFT didn't calculate them, so one may still be lower. The nearest are in space groups C2/c and R3c, and are estimated to lie about 25 and 65 meV per atom higher.", "The relaxed crystal is itself among the listed phases, one from the Materials Project, and the Materials Project or the COD lists a sample in its space group.", "No moments survive from a start with parallel spins.", "The band gap is indirect, from a point near k = (0.3, −0.13, 0.26) to Γ. The least direct gap lies at Γ. Here k is in the reciprocal axes of the conventional cell."]}, "run_times": {"relaxation_and_ground_state": ["r²SCAN single point, 2 runs (10 atoms): 12 s (98 k-points, spin-polarised) and 21 s (432 k-points) on 4 vCPUs (AMD EPYC).", "r²SCAN relaxation (10 atoms, 98 k-points, 6 steps): 7 s on 4 vCPUs (Intel Xeon 6975P-C).", "r²SCAN single point with band energies, 3 runs (10 atoms, 98 k-points): from 5 s (bands at 22 k-points) to 12 s (bands at 139 k-points) on 4 vCPUs (AMD EPYC), summing to 23 s.", "Together these used 4.2 vCPU-minutes."]}}